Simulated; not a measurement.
{"formula": "ZnNiSi2O6", "space_group": "C2/c", "property": "infrared spectrum", "method": {"name": "r²SCAN+U (U = 2.4 eV on Ni), from the harmonic vibrations at Γ and the Born charges, with those charges from Berry phases, and with the electronic permittivity in HSE06", "program": "dft", "known_error": "In our tests of r²SCAN on 200 measured infrared and Raman lines of 41 crystals, half of the frequencies were within 1.6% and nine in ten within 7%, soft ones worst, but no intensity was compared with a measurement; none of those tests was on a magnet."}, "notes": ["In our tests HSE06's electronic permittivity was 5% below the measured one in MnO, and 7 to 25% below PBEsol+U's in four oxides.", "By symmetry, the optical modes are 14Ag + 16Bg, seen in Raman spectra alone; and 13Au + 14Bu, seen in infrared spectra alone.", "Only a few kinds of bond are examined in naming a mode's motion, so it may also stretch others.", "The lines are at their harmonic, transverse frequencies. Stability away from Γ wasn't calculated. Intensities are areas, averaged over directions and for a mole of the formula as it's written. A relative one has the largest as 100, and is null where symmetry forbids the line. Brackets give the direction of the field that is absorbed. Only the main shares of the kinetic energy are given.", "The remaining notes are on the crystal's structure and ground state.", "In our tests on oxides of divalent Mn or Ni, the gap in r²SCAN with a U was mostly too narrow, by up to 1.8 eV.", "r²SCAN+U can choose the wrong magnetic order, or give one to a crystal that really has none."], "caution": "Some of these results are doubtful; see the notes after them.", "structure": {"cell": {"a": 9.667, "b": 9.022, "c": 5.269, "beta": 110.45}, "sites": [["Zn", "4e", 0, 0.239, 0.25], ["Ni", "4e", 0, 0.9031, 0.25], ["Si", "8f", 0.1967, 0.4141, 0.7352], ["O", "8f", 0.1204, 0.2562, 0.6277], ["O", "8f", 0.1231, 0.0835, 0.1491], ["O", "8f", 0.1421, 0.4715, 0.9782]], "relaxed_in": "r²SCAN+U (U = 2.4 eV on Ni)", "starting_structure": "a calculated one from the Materials Project"}, "values": {"infrared_active_lines": 27, "strongest_line_cm-1": 892, "its_intensity_km_per_mol": 1385, "total_intensity_km_per_mol": 6872, "highest_polar_longitudinal_frequency_cm-1": 1129, "lines": [{"frequency_cm-1": 112, "symmetry": "Bu (⊥ b)", "relative_intensity": 0, "raman_active": false, "kinetic_energy": "O 74%"}, {"frequency_cm-1": 119, "symmetry": "Bg", "relative_intensity": null, "raman_active": true, "kinetic_energy": "Zn 74%"}, {"frequency_cm-1": 126, "symmetry": "Ag", "relative_intensity": null, "raman_active": true, "kinetic_energy": "Zn 44%, O 38%"}, {"frequency_cm-1": 133, "symmetry": "Ag", "relative_intensity": null, "raman_active": true, "kinetic_energy": "O 45%, Zn 38%, Si 17%"}, {"frequency_cm-1": 146, "symmetry": "Bg", "relative_intensity": null, "raman_active": true, "kinetic_energy": "Zn 55%, O 28%"}, {"frequency_cm-1": 149, "symmetry": "Bu (⊥ b)", "relative_intensity": 1, "raman_active": false, "kinetic_energy": "Zn 59%, Ni 32%"}, {"frequency_cm-1": 157, "symmetry": "Bg", "relative_intensity": null, "raman_active": true, "kinetic_energy": "O 50%, Si 22%, Ni 15%"}, {"frequency_cm-1": 160, "symmetry": "Au (∥ b)", "relative_intensity": 8, "raman_active": false, "kinetic_energy": "Zn 43%, O 42%"}, {"frequency_cm-1": 173, "symmetry": "Bg", "relative_intensity": null, "raman_active": true, "kinetic_energy": "Ni 66%, O 27%"}, {"frequency_cm-1": 185, "symmetry": "Ag", "relative_intensity": null, "raman_active": true, "kinetic_energy": "Ni 77%"}, {"frequency_cm-1": 188, "symmetry": "Au (∥ b)", "relative_intensity": 0, "raman_active": false, "kinetic_energy": "Ni 46%, Zn 27%, O 20%"}, {"frequency_cm-1": 231, "symmetry": "Bu (⊥ b)", "relative_intensity": 5, "raman_active": false, "kinetic_energy": "Ni 49%, O 25%"}, {"frequency_cm-1": 244, "symmetry": "Bg", "relative_intensity": null, "raman_active": true, "kinetic_energy": "Ni 41%, O 41%"}, {"frequency_cm-1": 245, "symmetry": "Ag", "relative_intensity": null, "raman_active": true, "kinetic_energy": "O 62%, Si 24%"}, {"frequency_cm-1": 248, "symmetry": "Bu (⊥ b)", "relative_intensity": 13, "raman_active": false, "kinetic_energy": "O 44%, Ni 28%, Zn 24%"}, {"frequency_cm-1": 261, "symmetry": "Au (∥ b)", "relative_intensity": 9, "raman_active": false, "kinetic_energy": "O 64%, Ni 27%"}, {"frequency_cm-1": 262, "symmetry": "Ag", "relative_intensity": null, "raman_active": true, "kinetic_energy": "O 57%, Si 30%"}, {"frequency_cm-1": 266, "symmetry": "Bg", "relative_intensity": null, "raman_active": true, "kinetic_energy": "O 58%, Zn 23%"}, {"frequency_cm-1": 288, "symmetry": "Bu (⊥ b)", "relative_intensity": 1, "raman_active": false, "kinetic_energy": "O 67%, Ni 18%"}, {"frequency_cm-1": 301, "symmetry": "Bu (⊥ b)", "relative_intensity": 10, "raman_active": false, "kinetic_energy": "O 69%, Si 22%"}, {"frequency_cm-1": 317, "symmetry": "Bg", "relative_intensity": null, "raman_active": true, "kinetic_energy": "O 64%, Ni 33%"}, {"frequency_cm-1": 319, "symmetry": "Ag", "relative_intensity": null, "raman_active": true, "kinetic_energy": "O 95%"}, {"frequency_cm-1": 322, "symmetry": "Au (∥ b)", "relative_intensity": 0, "raman_active": false, "kinetic_energy": "O 90%"}, {"frequency_cm-1": 356, "symmetry": "Bu (⊥ b)", "relative_intensity": 1, "raman_active": false, "kinetic_energy": "O 65%, Zn 16%, Si 15%"}, {"frequency_cm-1": 360, "symmetry": "Ag", "relative_intensity": null, "raman_active": true, "kinetic_energy": "O 83%, Si 17%"}, {"frequency_cm-1": 367, "symmetry": "Au (∥ b)", "relative_intensity": 3, "raman_active": false, "kinetic_energy": "O 91%"}, {"frequency_cm-1": 377, "symmetry": "Bg", "relative_intensity": null, "raman_active": true, "kinetic_energy": "O 85%"}, {"frequency_cm-1": 406, "symmetry": "Ag", "relative_intensity": null, "raman_active": true, "kinetic_energy": "O 88%"}, {"frequency_cm-1": 423, "symmetry": "Au (∥ b)", "relative_intensity": 4, "raman_active": false, "kinetic_energy": "Si 51%, O 48%"}, {"frequency_cm-1": 430, "symmetry": "Bg", "relative_intensity": null, "raman_active": true, "kinetic_energy": "Si 45%, O 44%"}, {"frequency_cm-1": 439, "symmetry": "Bu (⊥ b)", "relative_intensity": 5, "raman_active": false, "kinetic_energy": "O 78%"}, {"frequency_cm-1": 456, "symmetry": "Bg", "relative_intensity": null, "raman_active": true, "kinetic_energy": "O 83%"}, {"frequency_cm-1": 478, "symmetry": "Au (∥ b)", "relative_intensity": 23, "raman_active": false, "kinetic_energy": "O 75%, Si 25%"}, {"frequency_cm-1": 486, "symmetry": "Bu (⊥ b)", "relative_intensity": 53, "raman_active": false, "kinetic_energy": "O 75%, Si 21%"}, {"frequency_cm-1": 489, "symmetry": "Au (∥ b)", "relative_intensity": 0, "raman_active": false, "kinetic_energy": "O 95%"}, {"frequency_cm-1": 519, "symmetry": "Ag", "relative_intensity": null, "raman_active": true, "kinetic_energy": "O 65%, Si 33%"}, {"frequency_cm-1": 532, "symmetry": "Bg", "relative_intensity": null, "raman_active": true, "kinetic_energy": "O 89%"}, {"frequency_cm-1": 540, "symmetry": "Ag", "relative_intensity": null, "raman_active": true, "kinetic_energy": "O 86%"}, {"frequency_cm-1": 542, "symmetry": "Au (∥ b)", "relative_intensity": 5, "raman_active": false, "kinetic_energy": "O 94%"}, {"frequency_cm-1": 550, "symmetry": "Bu (⊥ b)", "relative_intensity": 17, "raman_active": false, "kinetic_energy": "O 68%, Si 20%"}, {"frequency_cm-1": 552, "symmetry": "Bg", "relative_intensity": null, "raman_active": true, "kinetic_energy": "O 70%, Si 21%"}, {"frequency_cm-1": 629, "symmetry": "Bu (⊥ b)", "relative_intensity": 20, "raman_active": false, "kinetic_energy": "O 55%, Si 43%"}, {"frequency_cm-1": 668, "symmetry": "Ag", "relative_intensity": null, "raman_active": true, "kinetic_energy": "O 68%, Si 31%"}, {"frequency_cm-1": 775, "symmetry": "Au (∥ b)", "relative_intensity": 4, "raman_active": false, "kinetic_energy": "Si 83%, O 17%", "motion": "stretches Si–O"}, {"frequency_cm-1": 789, "symmetry": "Bg", "relative_intensity": null, "raman_active": true, "kinetic_energy": "Si 82%, O 18%", "motion": "stretches Si–O"}, {"frequency_cm-1": 845, "symmetry": "Au (∥ b)", "relative_intensity": 24, "raman_active": false, "kinetic_energy": "O 80%, Si 20%", "motion": "stretches Si–O"}, {"frequency_cm-1": 853, "symmetry": "Bg", "relative_intensity": null, "raman_active": true, "kinetic_energy": "O 81%, Si 19%", "motion": "stretches Si–O"}, {"frequency_cm-1": 892, "symmetry": "Bu (⊥ b)", "relative_intensity": 100, "raman_active": false, "kinetic_energy": "O 66%, Si 34%", "motion": "stretches Si–O"}, {"frequency_cm-1": 939, "symmetry": "Ag", "relative_intensity": null, "raman_active": true, "kinetic_energy": "O 57%, Si 43%", "motion": "stretches Si–O"}, {"frequency_cm-1": 966, "symmetry": "Bg", "relative_intensity": null, "raman_active": true, "kinetic_energy": "O 62%, Si 38%", "motion": "stretches Si–O"}, {"frequency_cm-1": 976, "symmetry": "Bu (⊥ b)", "relative_intensity": 24, "raman_active": false, "kinetic_energy": "O 64%, Si 36%", "motion": "stretches Si–O"}, {"frequency_cm-1": 980, "symmetry": "Ag", "relative_intensity": null, "raman_active": true, "kinetic_energy": "O 71%, Si 29%", "motion": "stretches Si–O"}, {"frequency_cm-1": 995, "symmetry": "Au (∥ b)", "relative_intensity": 33, "raman_active": false, "kinetic_energy": "O 63%, Si 37%", "motion": "stretches Si–O"}, {"frequency_cm-1": 1011, "symmetry": "Bu (⊥ b)", "relative_intensity": 94, "raman_active": false, "kinetic_energy": "O 75%, Si 25%", "motion": "stretches Si–O"}, {"frequency_cm-1": 1017, "symmetry": "Ag", "relative_intensity": null, "raman_active": true, "kinetic_energy": "O 75%, Si 25%", "motion": "stretches Si–O"}, {"frequency_cm-1": 1060, "symmetry": "Au (∥ b)", "relative_intensity": 38, "raman_active": false, "kinetic_energy": "O 87%", "motion": "stretches Si–O"}, {"frequency_cm-1": 1066, "symmetry": "Bg", "relative_intensity": null, "raman_active": true, "kinetic_energy": "O 86%", "motion": "stretches Si–O"}]}, "ground_state": {"method": "r²SCAN+U", "program": "dft", "energy_above_hull_meV_per_atom": 11, "magnetic_order": "antiferromagnetic"}, "notes_on_the_results": {"notes": ["The second strongest line, at 1011 cm⁻¹, is 94% as strong as the strongest, so a small error could make them change places.", "The Born charges, as means over directions and each element's atoms, are 2.11 for Zn, 2.10 for Ni, 3.39 for Si and −1.83 for O. A line's dipole needn't follow from the mean Born charges, since their principal values run from −2.86 to −1.18 for O."]}, "run_times": {"this_property": ["r²SCAN+U finite-difference Γ-point phonons with their ground state (40 atoms, 24 k-points, spin-polarised): 63 min on 16 vCPUs (AMD EPYC).", "r²SCAN+U single point with Berry-phase polarisation, 25 runs (40 atoms, 45 k-points, spin-polarised): 1.7 to 5.6 min each on 16 vCPUs, summing to 1.7 h.", "r²SCAN+U single point with Berry-phase polarisation, 6 runs (40 atoms, 45 k-points, spin-polarised): 25 to 27 s each on one H100 GPU, summing to 2.6 min.", "HSE06 single point (40 atoms, 6 k-points, spin-polarised): 25 s on 16 vCPUs (AMD EPYC).", "HSE06 DFPT permittivity and Born charges with their ground state (40 atoms, 6 k-points, spin-polarised): 20 min on 32 vCPUs (AMD EPYC).", "Together these used 54 vCPU-hours and 2.6 min of an H100."]}}